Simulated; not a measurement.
{"formula": "K2FePuO6", "space_group": "Fm-3m", "property": "Bader charges", "method": {"name": "r²SCAN+U (U = 2.5 eV on Fe and 1 eV on Pu), with Bader's analysis of the density", "program": "our DFT code", "known_error": "In our tests on over 100 crystals, our DFT code's and VASP's mean charges of an element differed by 0.01 e in the median, and by about 0.3 e at most, in perchlorates, where our DFT code's match a calculation with all the electrons."}, "notes": ["A Bader charge is not an oxidation state: in a salt it's usually smaller, and in an alloy it also counts how the atoms share the space.", "Our own script averages the atoms' charges, and gives any maximum of the density on a bond between two like atoms of a non-metal or metalloid to those atoms.", "The values leave out spin–orbit coupling.", "The remaining notes are on the crystal's structure and ground state.", "In our tests on oxides, the gap in r²SCAN with a U missed measured ones by 0.5 eV on average, and was about as often too wide as too narrow.", "With spin–orbit coupling a gap in r²SCAN+U is usually too narrow, so it needn't be nearer the real one than the gap without.", "r²SCAN+U can choose the wrong magnetic order, or give one to a crystal that really has none."], "caution": "The crystal's structure or ground state is in some doubt; see the notes after the results.", "structure": {"cell": {"a": 8.064}, "sites": [["K", "8c", 0.25, 0.25, 0.25], ["Fe", "4a", 0, 0, 0], ["Pu", "4b", 0.5, 0.5, 0.5], ["O", "24e", 0.2501, 0, 0]], "relaxed_in": "r²SCAN+U (U = 2.5 eV on Fe and 1 eV on Pu)", "starting_structure": "a calculated one from the Alexandria database"}, "values": {"mean_charges_e": {"K": 0.84, "Fe": 1.96, "Pu": 2.72, "O": -1.06}, "mean_basin_volumes_Å3": {"K": 16.0, "Fe": 7.6, "Pu": 12.9, "O": 13.1}}, "ground_state": {"method": "r²SCAN+U", "program": "our DFT code", "energy_above_hull_meV_per_atom": 33, "magnetic_order": "ferromagnetic"}, "notes_on_the_results": {"notes": ["The remaining notes are on the crystal's structure and ground state.", "The ground state's moments on plutonium are the spins alone, without the orbital moments that spin–orbit coupling brings. The real moments on plutonium, and their order, may be quite different, or they may vanish."]}, "run_times": {"this_property": ["Our DFT code, r²SCAN+U single point with Bader charges (10 atoms, 7×7×7 k-mesh, spin-polarised): 31 s on 4 vCPUs (Intel Xeon)."]}}